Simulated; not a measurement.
{"formula": "Rb8O3I2", "space_group": "C2/m", "property": "Bader charges", "method": {"name": "r²SCAN+rVV10, with Bader's analysis of the density", "program": "our DFT code", "known_error": "In our tests on over 100 crystals, our DFT code's and VASP's mean charges of an element differed by 0.01 e in the median, and by about 0.3 e at most, in perchlorates, where our DFT code's match a calculation with all the electrons."}, "notes": ["A Bader charge is not an oxidation state: in a salt it's usually smaller, and in an alloy it also counts how the atoms share the space.", "Our own script averages the atoms' charges, and gives any maximum of the density on a bond between two like atoms of a non-metal or metalloid to those atoms.", "The values leave out spin–orbit coupling."], "caution": "The crystal's structure or ground state is in some doubt; see the notes after the results.", "values": {"mean_charges_e": {"Rb": 0.77, "O": -1.49, "I": -0.84}, "mean_basin_volumes_Å3": {"Rb": 30.4, "O": 22.6, "I": 63.8}}, "structure": {"cell": {"a": 17.062, "b": 8.457, "c": 7.248, "beta": 107.71}, "sites": [["Rb", "4i", 0.086, 0, 0.3938], ["Rb", "4i", 0.3945, 0, 0.492], ["Rb", "8j", 0.0875, 0.2152, 0.8768], ["O", "2a", 0, 0, 0], ["O", "4h", 0, 0.2584, 0.5], ["I", "4i", 0.271, 0, 0.8276]], "relaxed_in": "r²SCAN+rVV10", "starting_structure": "a calculated one from the Alexandria database"}, "ground_state": {"method": "r²SCAN+rVV10", "program": "our DFT code", "energy_above_hull_meV_per_atom": 54, "magnetic_order": "none"}, "notes_on_the_results": {"notes": ["The basins leave out 12% of the cell, where the density is under 0.001 electrons per bohr³.", "The remaining notes are on the crystal's structure and ground state.", "At its size, the gap in r²SCAN+rVV10 is typically 20 to 40% too narrow, by our tests, and can be under half the real one."]}, "run_times": {"this_property": ["Our DFT code, r²SCAN+rVV10 single point with Bader charges (13 atoms, 80 k-points): 22 s on 16 vCPUs (Intel Xeon)."]}}